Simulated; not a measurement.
{"formula": "Zr2Zn2Al", "space_group": "P4/mbm", "property": "electric field gradients and quadrupole couplings", "method": {"name": "r²SCAN", "program": "dft", "known_error": "In our tests on 74 crystals, 83 quadrupole couplings of various elements lay typically 10% from the measured ones, and within 25% four times in five, though small ones can be far off."}, "notes": ["The gradients are for atoms at rest. Vzz is the tensor's principal value of largest size. A coupling is the size of eQVzz/h, for the isotope's tabulated quadrupole moment Q (Stone, IAEA, INDC(NDS)-0833, 2021)."], "caution": "Some of these results are doubtful; see the notes after them.", "values": {"sites": {"Zr": {"Vzz_1e21_V_per_m2": -8.79, "asymmetry": 0.41, "isotope": "91Zr", "quadrupole_coupling_size_MHz": 37.4, "highest_NQR_line_MHz": 10.9}, "Zn": {"Vzz_1e21_V_per_m2": -4.7, "asymmetry": 0.78, "isotope": "67Zn", "quadrupole_coupling_size_MHz": 13.9, "highest_NQR_line_MHz": 3.8}, "Al": {"Vzz_1e21_V_per_m2": 0.7, "asymmetry": 0.0, "Vzz_axis": "along c", "isotope": "27Al", "quadrupole_coupling_size_MHz": 2.47, "highest_NQR_line_MHz": 0.741}}}, "structure": {"cell": {"a": 6.609, "c": 4.143}, "sites": [["Zr", "4g", 0.1696, 0.6696, 0], ["Zn", "4h", 0.3691, 0.8691, 0.5], ["Al", "2b", 0, 0, 0.5]], "relaxed_in": "r²SCAN", "starting_structure": "a calculated one from the Alexandria database"}, "ground_state": {"method": "r²SCAN", "program": "dft", "energy_above_hull_meV_per_atom": 41, "magnetic_order": "none"}, "notes_on_the_results": {"notes": ["By Löwdin's projections, Al's p orbital along the axis of Vzz holds 0.95 electrons, and the two across it 1.05 each on average. These counts move charge from anions to cations, so they compare only between sites with like neighbours, and to about 0.03 electron. In our tests an imbalance of under 0.2 electron followed the gradient poorly.", "At Zr and Zn, a coarser mesh of k-points may change the gradient by up to a quarter, or by 0.04 × 10²¹ V/m² where it is small.", "The remaining notes are on the crystal's structure and ground state.", "Another structure of this formula, one from Alexandria in space group Cmmm, lies 21 meV per atom below the crystal."]}, "run_times": {"this_property": ["r²SCAN single point with electric field gradients (10 atoms, 2,106 k-points): 12 s on 16 vCPUs (Intel Xeon).", "r²SCAN single point with electric field gradients (10 atoms, 980 k-points): 25 s on 4 vCPUs (Intel Xeon).", "r²SCAN single point (10 atoms, 504 k-points): 37 s on 4 vCPUs (Intel Xeon).", "Together these used 7.3 vCPU-minutes."]}}